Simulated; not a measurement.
{"formula": "La5Sb3Br", "space_group": "P6_3/mcm", "property": "electric field gradients and quadrupole couplings", "method": {"name": "r²SCAN+rVV10", "program": "dft", "known_error": "In our tests on 74 crystals, 83 quadrupole couplings of various elements lay typically 10% from the measured ones, and within 25% four times in five, though small ones can be far off."}, "notes": ["The gradients are for atoms at rest. Vzz is the tensor's principal value of largest size. A coupling is the size of eQVzz/h, for the isotope's tabulated quadrupole moment Q (Stone, IAEA, INDC(NDS)-0833, 2021). A site's number counts its element's sites in the structure's order.", "Spin–orbit coupling is left out, which can move the gradients at and beside Sb. In our tests it moved some heavy elements' by next to nothing, and Bi's in Bi₂Se₃ by over half."], "caution": "Some of these results are doubtful; see the notes after them.", "structure": {"cell": {"a": 9.639, "c": 6.756}, "sites": [["La", "4d", "1/3", "2/3", 0], ["La", "6g", 0.2756, 0, 0.25], ["Sb", "6g", 0.6181, 0, 0.25], ["Br", "2b", 0, 0, 0]], "relaxed_in": "r²SCAN+rVV10", "starting_structure": "a calculated one from the Materials Project"}, "values": {"sites": {"La1": {"Vzz_1e21_V_per_m2": 12.6, "asymmetry": 0.0, "isotope": "139La", "quadrupole_coupling_size_MHz": 62.7, "highest_NQR_line_MHz": 13.4}, "La2": {"Vzz_1e21_V_per_m2": -8.98, "asymmetry": 0.11, "isotope": "139La", "quadrupole_coupling_size_MHz": 44.7, "highest_NQR_line_MHz": 9.57}, "Sb": {"Vzz_1e21_V_per_m2": 5.46, "asymmetry": 0.17, "isotope": "121Sb", "quadrupole_coupling_size_MHz": 71.7, "highest_NQR_line_MHz": 21.4}, "Br": {"Vzz_1e21_V_per_m2": -5.38, "asymmetry": 0.0, "Vzz_axis": "along c (towards a neighbouring Br)", "isotope": "79Br", "quadrupole_coupling_size_MHz": 40.1, "highest_NQR_line_MHz": 20.1}}}, "ground_state": {"method": "r²SCAN+rVV10", "program": "dft", "energy_above_hull_meV_per_atom": 0, "magnetic_order": "none"}, "notes_on_the_results": {"notes": ["By Löwdin's projections, Br's p orbital along the axis of Vzz holds 1.78 electrons, and the two across it 1.73 each on average. These counts move charge from anions to cations, so they compare only between sites with like neighbours, and to about 0.03 electron. In our tests an imbalance of under 0.2 electron followed the gradient poorly.", "At La1, La2 and Sb, a coarser mesh of k-points may change the gradient by up to a quarter, or by 0.04 × 10²¹ V/m² where it is small."]}, "run_times": {"this_property": ["r²SCAN+rVV10 single point with electric field gradients, 2 runs (18 atoms): 16 s (200 k-points) and 26 s (490 k-points) on 16 vCPUs (AMD EPYC).", "r²SCAN+rVV10 single point (18 atoms, 200 k-points, spin-polarised): 1.7 min on 16 vCPUs (Intel Xeon).", "Together these used 39 vCPU-minutes."]}}